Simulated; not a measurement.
{"formula": "Sc2IrPtGa4", "space_group": "Amm2", "property": "Mössbauer parameters", "of": {"nucleus": "193Ir"}, "method": {"name": "r²SCAN", "program": "dft", "known_error": "These runs use's own PAW data, which differ from the ground state's."}, "notes": ["Spin–orbit coupling is left out, which can move the gradients at and beside Ir and Pt. In our tests it moved some heavy elements' by next to nothing, and Bi's in Bi₂Se₃ by over half."], "structure": {"cell": {"a": 6.586, "b": 4.2, "c": 9.714}, "sites": [["Sc", "2a", 0, 0, 0], ["Sc", "2b", 0.5, 0, 0.167], ["Ir", "2a", 0, 0, 0.2878], ["Pt", "2b", 0.5, 0, 0.879], ["Ga", "4c", 0.1989, 0, 0.7133], ["Ga", "4c", 0.2985, 0, 0.4522]], "relaxed_in": "r²SCAN", "starting_structure": "a calculated one from the Open Quantum Materials Database"}, "values": {"sites": {"Ir": {"isomer_shift_mm_per_s": 0.43, "quadrupole_splitting_mm_per_s": 1.79, "Vzz_1e21_V_per_m2": 11.6, "asymmetry": 0.05, "Vzz_axis": "along a"}}}, "ground_state": {"method": "r²SCAN", "program": "dft", "energy_above_hull_meV_per_atom": 12, "magnetic_order": "none"}, "notes_on_the_results": {"notes": ["The parameters are for atoms at rest. Velocities are for the γ ray of 73 keV. The splitting has the sign of eQVzz, for the ground level's tabulated quadrupole moment Q of +751 mb (Stone, IAEA, INDC(NDS)-0833, 2021).", "By Löwdin's projections in the DFT code, Ir's d orbitals hold 8.13 electrons, and dxy + dx²−y² − (dxz + dyz)/2 − dz² is +0.05, with z along the axis of Vzz. These counts move charge from anions to cations, so they compare only between sites with like neighbours, and to about 0.03 electron. A positive imbalance makes Vzz more positive, but uneven p orbitals, which aren't counted, often outweigh it.", "The isomer shift is against Ir metal, from the density at the nucleus by a straight line that is fitted to the measured shifts of 7 sites. So few sites make the known error itself unsure, and five of them are complex ions, which we calculated in salts of our own choice."]}, "run_times": {"this_property": ["r²SCAN single point with electric field gradients (8 atoms, 3,240 k-points): 4.5 min on 4 vCPUs (Intel Xeon).", "r²SCAN single point with electric field gradients on a coarser k-mesh as a check (8 atoms, 1,350 k-points): 73 s on 4 vCPUs (Intel Xeon).", "r²SCAN single point (8 atoms, 750 k-points): 57 s on 4 vCPUs (AMD EPYC).", "Together these used 27 vCPU-minutes."]}}